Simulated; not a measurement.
{"material": "amorphous SiO₂/largely crystalline HfO₂ with an oxide layer of 50% Ba and 50% Tl, at 10.9×10¹⁴ cations/cm²", "family": "thinner and thicker dipole layers between amorphous silica and largely crystalline hafnia", "design": {"dopant": "Tl", "codopant": "Ba", "share": 50, "cations": 12}, "added_cations_1e14_per_cm2": {"Ba": 5.44, "Tl": 5.44}, "method": "Learned potentials made this structure. NEP89 quenched the two films, and PET-MAD relaxed them, and then, with every mass set to 25 u, melted the middle of the stack at 5000 K, held it at 3200 K for 4.5 ps, cooled it to 1400 K in 9 ps and then to 100 K, and relaxed it. r²SCAN at 500 eV (PAW, Γ point, dipole correction) then relaxed it for up to 12 steps, towards 0.12 eV/Å. Atoms tagged 0 stayed where the potentials put them, and those tagged 2 moved as one body. The undoped stacks' and crystalline oxides' values were calculated beforehand in the DFT code, with the same PAW files. A threshold shift is the vacuum step of a blank, which is the same stack with a layer of HfO₂, less this stack's. The blank's layer has as many cations as this one. What HSE06 adds to the blank is taken from a blank with eight. No cell was tested for whether bonds still join the silica to the hafnia.", "check_against_measurements": "At this dose the method failed its check. With La, Al and Y, mean shifts from the blank were 0.37 V off, where predicting no shift gives 0.29, though the three came out in the measured order. From the stack with no layer, which wasn't the check's zero, they were 0.20 V off. The measured values were interpolated or scaled from other doses, and the other elements and quantities are unchecked at this one. No measured shift was compared for Ba. No measured shift was compared for Tl.", "limits": "There is no silicon channel, gate metal or fixed charge, and the layer was put at the interface by hand. The potentials have no explicit long-range electrostatics. PET-MAD's energies favour large dipoles more than r²SCAN's do, so it probably exaggerates differences between layers. The slab's free faces can set its gap. The melt's height is fixed by an assumed volume for each oxide, which the added thickness mostly repeats.", "note": "This is one small glass. Its step scatters from glass to glass by 0.6 to 1.2 V, depending on the layer, so only the mean of many is a prediction. A state's shares are as the DFT code divides it among the atoms, and another division would give other shares.", "zero_of_the_shifts": "The blank only adds HfO₂ to HfO₂, which should shift nothing, yet its vacuum step lies 0.41 ± 0.05 V from that of the stack with no layer, for an unknown cause. So the zero of these shifts is unsure by about that much, and those from the blank were mostly more negative than the measured ones.", "threshold_shift_of_all_cells_V": {"mean": -1.543, "standard_error": 0.081, "cells": 124, "mean_from_the_stack_with_no_layer": -1.138}, "r2SCAN": {"vacuum_step_hafnia_less_silica_eV": 2.029, "slab_gap_eV": 1.683, "highest_filled_state_shares": {"O": 0.65, "Si": 0.0, "Hf": 0.03, "Ba": 0.01, "Tl": 0.3}, "lowest_empty_state_shares": {"O": 0.43, "Si": 0.04, "Hf": 0.0, "Ba": 0.01, "Tl": 0.52}, "threshold_shift_V": -3.976, "largest_force_left_eV_per_angstrom": 0.242, "dopants": {"Ba": {"effective_coordination_number": 5.02, "oxygen_bond_angstrom": 2.654, "share_of_its_oxygens_on_Si": 0.56, "share_of_its_oxygens_on_Hf": 0.44}, "Tl": {"effective_coordination_number": 2.76, "oxygen_bond_angstrom": 2.516, "share_of_its_oxygens_on_Si": 0.41, "share_of_its_oxygens_on_Hf": 0.59}}, "Si_O_Si_bridges": 44, "oxygens_on_one_Si": 8, "O_O_bonds": 0}, "structure_from_the_learned_potentials": {"cell_angstrom": [10.5, 10.5, 31.0], "elements": "O O O O O Si O Si O O O O Si O Si O Si O Si O O O O Si O Si Si Si O Si O O O Si O Si Si O Si Si O O Si O O Si O Si O O O O O O O Si Si O O O O Si O O O O O O Si O O Si O O O O Hf O Hf Hf Hf Hf O O O O O O O Hf O O O O O O Hf O Hf Hf O O O O O O Hf O O O O Hf O Hf O O O Hf O Hf O O O O Hf O O O O O Hf Hf Hf O O Hf Hf O O Hf O Hf Hf Hf O O O Ba Ba O Tl Tl Ba O O Ba O Tl Tl O Tl O Ba Ba Tl", "tags": "111010001010100110011111111010010001111111010010001100111010000001000010112111222221212221211121221211112122112121212222221122122212111112112112111111111111111111111", "positions_angstrom": [[4.225, 3.92, 12.468], [2.426, 7.745, 9.944], [5.805, 5.684, 11.277], [7.817, 4.798, 8.084], [0.317, 3.957, 12.173], [1.522, 1.25, 6.333], [5.402, 3.393, 7.827], [4.64, 0.647, 6.464], [4.737, 1.896, 13.95], [2.52, 8.545, 5.513], [4.1, 4.504, 9.897], [1.077, 5.396, 6.814], [4.554, 0.35, 9.587], [9.558, 6.74, 8.045], [8.636, 4.002, 6.928], [9.048, 2.021, 11.955], [1.874, 6.795, 11.124], [3.071, 0.876, 6.219], [10.462, 2.067, 8.687], [8.979, 3.751, 13.965], [0.162, 10.395, 11.356], [7.732, 6.81, 9.939], [3.065, 10.186, 9.462], [10.007, 2.853, 13.107], [5.489, 10.386, 15.605], [7.814, 4.877, 13.867], [4.902, 0.225, 14.164], [1.106, 8.886, 6.231], [7.746, 5.848, 15.089], [4.436, 5.568, 5.832], [0.708, 10.421, 5.77], [0.7, 2.932, 9.844], [4.964, 9.688, 5.831], [10.241, 6.297, 6.626], [1.336, 2.779, 5.728], [6.515, 9.662, 11.597], [4.926, 3.523, 13.968], [7.901, 10.362, 11.062], [4.29, 5.122, 11.394], [9.357, 0.658, 11.055], [0.975, 7.358, 12.261], [9.378, 4.832, 10.048], [2.011, 4.146, 6.36], [9.303, 1.172, 9.419], [1.316, 8.785, 7.857], [4.153, 4.334, 8.312], [1.373, 5.47, 10.297], [5.995, 3.208, 6.303], [0.04, 7.7, 5.848], [4.352, 5.691, 7.453], [0.489, 1.911, 13.865], [8.037, 5.756, 12.451], [7.597, 3.036, 6.197], [9.241, 5.176, 5.958], [5.586, 9.706, 10.231], [0.318, 4.316, 10.618], [7.112, 6.618, 11.46], [9.753, 3.099, 7.669], [6.778, 8.102, 11.962], [5.626, 4.54, 5.438], [3.855, 8.33, 7.752], [4.02, 8.399, 6.122], [4.667, 7.1, 5.386], [5.421, 1.825, 5.699], [1.115, 1.322, 7.878], [4.569, 1.604, 10.528], [2.792, 3.655, 7.713], [5.012, 0.698, 8.049], [2.661, 8.774, 8.774], [3.067, 4.83, 5.318], [3.3, 6.289, 11.836], [8.626, 5.834, 9.014], [2.3, 0.443, 21.974], [9.199, 3.205, 21.318], [2.248, 2.063, 25.681], [2.274, 3.091, 21.763], [4.016, 9.579, 21.565], [5.698, 0.465, 22.043], [7.498, 8.46, 25.254], [2.246, 5.874, 24.158], [0.498, 8.461, 25.256], [0.498, 3.21, 25.256], [7.498, 6.987, 23.866], [9.214, 0.012, 21.99], [0.497, 9.712, 23.671], [9.216, 6.643, 18.105], [0.498, 1.739, 23.866], [5.749, 7.315, 25.68], [0.498, 4.462, 23.673], [5.693, 6.984, 20.306], [9.246, 9.754, 25.627], [2.269, 8.439, 21.805], [2.261, 5.622, 21.988], [7.433, 5.461, 19.985], [9.247, 2.063, 25.68], [0.608, 5.64, 19.935], [3.998, 8.46, 25.257], [7.497, 1.738, 23.866], [5.613, 1.734, 19.92], [5.747, 5.874, 24.158], [5.746, 8.428, 21.772], [3.537, 9.967, 13.807], [5.73, 5.62, 22.027], [2.045, 7.566, 18.391], [2.247, 7.314, 25.682], [9.24, 5.709, 22.0], [5.747, 0.625, 24.155], [9.248, 7.313, 25.681], [5.951, 3.126, 21.35], [0.885, 3.076, 19.661], [3.996, 4.46, 23.675], [0.59, 9.719, 21.531], [7.497, 9.711, 23.67], [2.234, 7.015, 20.374], [3.996, 9.71, 23.672], [4.065, 0.359, 19.942], [2.245, 9.755, 25.63], [2.247, 0.625, 24.156], [0.498, 6.988, 23.867], [9.248, 0.625, 24.155], [5.748, 2.064, 25.68], [5.747, 4.506, 25.632], [6.11, 2.533, 18.2], [7.814, 8.1, 20.383], [7.498, 3.21, 25.256], [3.998, 1.738, 23.867], [2.445, 1.363, 17.961], [3.997, 6.987, 23.87], [7.495, 4.461, 23.673], [2.245, 4.505, 25.633], [7.558, 4.304, 21.618], [9.248, 5.874, 24.157], [7.342, 9.756, 21.506], [3.998, 8.191, 20.043], [7.062, 0.271, 19.803], [0.564, 6.91, 17.292], [3.979, 4.254, 21.482], [9.247, 4.503, 25.629], [0.703, 0.288, 19.89], [2.242, 1.644, 20.045], [5.748, 9.756, 25.629], [0.589, 4.162, 21.379], [9.25, 6.671, 20.152], [3.998, 3.21, 25.257], [5.973, 7.318, 18.34], [3.97, 5.681, 20.026], [0.141, 8.069, 20.509], [3.833, 9.491, 17.762], [2.275, 1.041, 12.211], [0.469, 8.271, 15.894], [9.332, 1.824, 19.266], [7.226, 1.449, 16.391], [6.928, 5.101, 17.427], [4.435, 4.298, 15.233], [5.998, 10.448, 12.88], [6.654, 2.86, 11.001], [1.444, 5.575, 16.256], [7.671, 8.878, 17.901], [7.879, 9.456, 8.369], [3.895, 2.974, 19.853], [8.955, 8.32, 14.572], [6.504, 3.886, 13.564], [2.366, 7.299, 14.38], [3.002, 3.869, 17.466], [0.547, 0.738, 16.633]]}, "structure_after_r2SCAN": {"cell_angstrom": [10.5, 10.5, 31.0], "elements": "O O O O O Si O Si O O O O Si O Si O Si O Si O O O O Si O Si Si Si O Si O O O Si O Si Si O Si Si O O Si O O Si O Si O O O O O O O Si Si O O O O Si O O O O O O Si O O Si O O O O Hf O Hf Hf Hf Hf O O O O O O O Hf O O O O O O Hf O Hf Hf O O O O O O Hf O O O O Hf O Hf O O O Hf O Hf O O O O Hf O O O O O Hf Hf Hf O O Hf Hf O O Hf O Hf Hf Hf O O O Ba Ba O Tl Tl Ba O O Ba O Tl Tl O Tl O Ba Ba Tl", "tags": "111010001010100110011111111010010001111111010010001100111010000001000010112111222221212221211121221211112122112121212222221122122212111112112112111111111111111111111", "positions_angstrom": [[4.274, 3.951, 12.368], [2.409, 7.758, 9.946], [5.856, 5.684, 11.184], [7.817, 4.798, 8.084], [0.326, 3.931, 12.16], [1.522, 1.25, 6.333], [5.402, 3.393, 7.827], [4.64, 0.647, 6.464], [4.954, 2.1, 13.875], [2.52, 8.545, 5.513], [4.048, 4.551, 9.865], [1.077, 5.396, 6.814], [4.55, 0.399, 9.598], [9.558, 6.74, 8.045], [8.636, 4.002, 6.928], [9.131, 1.913, 11.866], [1.912, 6.825, 11.176], [3.071, 0.876, 6.219], [10.462, 2.067, 8.687], [8.845, 3.674, 13.755], [0.33, 10.372, 11.207], [7.748, 6.858, 9.907], [3.099, 10.173, 9.449], [10.001, 2.799, 13.043], [5.866, 10.732, 15.571], [7.899, 5.008, 13.857], [5.182, 0.433, 14.168], [1.106, 8.886, 6.231], [8.076, 5.953, 15.079], [4.436, 5.568, 5.832], [0.708, 10.421, 5.77], [0.693, 2.964, 9.814], [4.964, 9.688, 5.831], [10.241, 6.297, 6.626], [1.336, 2.779, 5.728], [6.617, 9.682, 11.58], [4.88, 3.74, 13.929], [8.071, 10.173, 10.994], [4.335, 5.169, 11.327], [9.473, 0.567, 10.972], [1.053, 7.358, 12.354], [9.402, 4.862, 10.04], [2.011, 4.146, 6.36], [9.336, 1.109, 9.357], [1.316, 8.785, 7.857], [4.153, 4.334, 8.312], [1.394, 5.496, 10.349], [5.995, 3.208, 6.303], [0.04, 7.7, 5.848], [4.352, 5.691, 7.453], [0.451, 1.868, 13.841], [8.087, 5.844, 12.412], [7.597, 3.036, 6.197], [9.241, 5.176, 5.958], [5.669, 9.83, 10.229], [0.334, 4.336, 10.621], [7.122, 6.65, 11.429], [9.753, 3.099, 7.669], [6.683, 8.111, 11.945], [5.626, 4.54, 5.438], [3.855, 8.33, 7.752], [4.02, 8.399, 6.122], [4.667, 7.1, 5.386], [5.421, 1.825, 5.699], [1.115, 1.322, 7.878], [4.489, 1.665, 10.512], [2.792, 3.655, 7.713], [5.012, 0.698, 8.049], [2.661, 8.774, 8.774], [3.067, 4.83, 5.318], [3.385, 6.35, 11.803], [8.626, 5.834, 9.014], [2.538, 1.141, 21.926], [9.484, 3.937, 21.279], [2.499, 2.797, 25.637], [2.507, 3.806, 21.799], [4.275, 10.252, 21.541], [5.956, 1.186, 21.974], [7.749, 9.194, 25.21], [2.497, 6.608, 24.115], [0.749, 9.196, 25.213], [0.749, 3.944, 25.212], [7.749, 7.721, 23.822], [9.462, 0.728, 21.95], [0.748, 10.446, 23.628], [9.394, 7.27, 18.079], [0.749, 2.473, 23.822], [6.0, 8.049, 25.636], [0.749, 5.196, 23.63], [5.971, 7.671, 20.288], [9.497, 10.488, 25.583], [2.514, 9.145, 21.74], [2.488, 6.341, 21.908], [7.683, 6.17, 19.975], [9.498, 2.797, 25.636], [0.856, 6.37, 19.777], [4.249, 9.194, 25.213], [7.748, 2.472, 23.822], [5.86, 2.376, 19.917], [5.998, 6.608, 24.114], [6.01, 9.141, 21.726], [3.855, 10.123, 13.839], [5.981, 6.329, 21.981], [2.3, 8.242, 18.298], [2.498, 8.048, 25.638], [9.52, 6.435, 21.945], [5.998, 1.359, 24.112], [9.498, 8.047, 25.638], [6.256, 3.84, 21.266], [1.213, 3.791, 19.648], [4.246, 5.194, 23.631], [0.812, 10.415, 21.505], [7.748, 10.445, 23.626], [2.504, 7.721, 20.316], [4.247, 10.444, 23.629], [4.329, 0.998, 19.916], [2.496, 10.489, 25.586], [2.498, 1.359, 24.113], [0.749, 7.722, 23.823], [9.499, 1.36, 24.111], [5.998, 2.798, 25.637], [5.998, 5.24, 25.588], [6.177, 3.154, 18.104], [8.053, 8.808, 20.339], [7.748, 3.944, 25.213], [4.249, 2.472, 23.823], [2.716, 1.906, 18.029], [4.248, 7.721, 23.826], [7.746, 5.195, 23.629], [2.496, 5.239, 25.589], [7.827, 5.008, 21.605], [9.499, 6.608, 24.113], [7.608, 10.483, 21.456], [4.262, 8.844, 20.018], [7.362, 0.998, 19.738], [0.831, 7.235, 17.454], [4.242, 4.956, 21.47], [9.498, 5.238, 25.586], [0.881, 1.026, 19.871], [2.497, 2.3, 20.124], [5.999, 10.49, 25.585], [0.875, 4.904, 21.342], [9.481, 7.398, 20.136], [4.249, 3.944, 25.214], [6.199, 7.963, 18.286], [4.237, 6.338, 19.984], [0.384, 8.788, 20.448], [4.217, 10.011, 17.727], [2.328, 0.967, 12.388], [0.754, 8.278, 15.776], [9.595, 2.737, 19.203], [7.535, 2.003, 16.496], [7.249, 5.727, 17.501], [4.11, 4.569, 14.991], [6.233, 10.652, 12.792], [6.592, 2.633, 11.52], [1.657, 5.77, 16.548], [7.98, 9.473, 17.788], [7.809, 9.439, 8.395], [4.141, 3.593, 19.933], [9.518, 8.616, 14.326], [6.426, 4.255, 13.676], [2.548, 6.971, 14.524], [3.42, 4.255, 17.553], [0.812, 0.852, 17.264]]}, "run_times": ["melt and quench of 2 cells with the learned potential PET-MAD, 64 runs (165 atoms): 3,746 to 5,618 s each on 4 vCPUs (AMD EPYC).", "r²SCAN relaxation, 124 runs (165 atoms): 135 to 843 s each on 16 vCPUs (AMD EPYC, Intel Xeon).", "HSE06 single point, 4 runs (165 atoms): 507 to 550 s each on 16 vCPUs (AMD EPYC)."]}